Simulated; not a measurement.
{"formula": "Mn2FeGe5", "space_group": "P-4n2", "property": "band gap", "method": {"name": "HSE06, without phonons or spin–orbit coupling", "program": "dft", "known_error": "In our tests HSE06 closed several narrow gaps, of up to 0.3 eV, and an optical one of 0.75 eV. A zero can also be false where the real crystal has a lower symmetry."}, "notes": ["The remaining notes are on the crystal's structure and ground state.", "r²SCAN puts the magnetic metals Cr, Fe and Co too low in energy beside many of their compounds, so one that has been made can seem unstable, most of all where that element is among its competing phases.", "r²SCAN can give a metal moments that are too large, or that the real one lacks, and can choose the wrong order."], "values": {"band_gap_eV": 0.0}, "structure": {"cell": {"a": 5.753, "c": 13.987}, "sites": [["Mn", "2a", 0, 0, 0], ["Mn", "2c", 0, 0.5, 0.25], ["Mn", "4e", 0, 0, 0.33], ["Fe", "4h", 0, 0.5, 0.5865], ["Ge", "4f", 0.3241, 0.1759, 0.25], ["Ge", "8i", 0.1604, 0.2704, 0.4485], ["Ge", "8i", 0.1638, 0.8041, 0.1507]], "relaxed_in": "r²SCAN", "starting_structure": "a calculated one from the Materials Project"}, "ground_state": {"method": "r²SCAN", "program": "dft", "energy_above_hull_meV_per_atom": 165, "band_gap_eV": 0.0, "magnetic_order": "ferrimagnetic"}, "notes_on_the_results": {"notes": ["The valence and conduction bands overlap, by at least 0.65 eV.", "Neither spin has a gap at the Fermi level in HSE06."]}, "run_times": {"this_property": ["HSE06 single point with band energies (32 atoms, 32 k-points, bands at 6 k-points, spin-polarised): 29 min on 32 vCPUs (AMD EPYC).", "HSE06 single point (32 atoms, 32 k-points, spin-polarised): 26 min on 16 vCPUs (AMD EPYC).", "Together these used 23 vCPU-hours."]}}